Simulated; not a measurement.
{"formula": "ZrO2", "space_group": "Pca2_1", "property": "Seebeck coefficient against doping and temperature", "of": {"carriers": "electrons"}, "method": {"name": "Boltzmann equation at a constant relaxation time, on r²SCAN's bands with spin–orbit coupling", "program": "The DFT code and BoltzTraP2 26.3.1", "known_error": "In our only tests with gaps over 1 eV in r²SCAN, on three oxides and TiCoSb, whose gaps reach 2.2 eV, it fell short of all 14 measured coefficients, typically by a third."}, "notes": ["BoltzTraP2 interpolated the bands from 431 k-points that symmetry leaves distinct, and misses further points near the edges by about 1 meV.", "Each mass is that of one parabolic band with as many electrons and the same conductivity or Seebeck coefficient.", "The values without an axis are for grains of all orientations side by side.", "While one sign of carrier conducts, the coefficient depends on how the relaxation time changes with energy, and not on its length. The second set of values has scattering in proportion to the density of states, which in doped crystals missed measurements by more, nearly always falling short, and sometimes had the wrong sign.", "Doping only moves the Fermi level in the static crystal's bands, which is crude at 10²¹ per cm³. Phonon drag and polarons are left out, and whether the crystal can be so doped or so heated isn't calculated.", "The remaining notes are on the crystal's structure and ground state.", "The gap in r²SCAN is typically 20 to 30% too narrow, by our tests."], "caution": "Some of these results are doubtful; see the notes after them.", "structure": {"cell": {"a": 5.287, "b": 5.073, "c": 5.098}, "sites": [["Zr", "4a", 0.0306, 0.2335, 0], ["O", "4a", 0.1341, 0.4322, 0.3584], ["O", "4a", 0.2294, 0.9636, 0.7512]], "relaxed_in": "r²SCAN", "starting_structure": "a calculated one from the Materials Project"}, "values": {"net_doping_per_cm3": [1e+18, 1e+19, 1e+20, 1e+21], "seebeck_coefficient_microvolt_per_K": {"300 K": [-746, -548, -351, -165], "600 K": [-821, -623, -425, -229], "900 K": [-857, -658, -460, -262]}, "seebeck_coefficient_with_scattering_by_density_of_states_microvolt_per_K": {"300 K": [-684, -486, -293, -129], "600 K": [-790, -592, -395, -207], "900 K": [-837, -639, -441, -246]}, "seebeck_coefficient_by_axis_microvolt_per_K": {"a": {"300 K": [-721, -523, -326, -142], "600 K": [-800, -601, -403, -210], "900 K": [-839, -640, -442, -246]}, "b": {"300 K": [-760, -562, -365, -176], "600 K": [-834, -636, -438, -241], "900 K": [-875, -677, -479, -282]}, "c": {"300 K": [-749, -550, -354, -167], "600 K": [-821, -623, -424, -228], "900 K": [-852, -654, -456, -257]}}, "conductivity_over_relaxation_time_1e18_per_ohm_m_s": {"300 K": [0.012, 0.12, 1.2, 11], "600 K": [0.01, 0.1, 1.0, 9.9], "900 K": [0.0092, 0.092, 0.92, 9.0]}, "conductivity_over_relaxation_time_by_axis_1e18_per_ohm_m_s": {"a": {"300 K": [0.0067, 0.066, 0.65, 5.5], "600 K": [0.0047, 0.047, 0.47, 4.3], "900 K": [0.0039, 0.039, 0.38, 3.7]}, "b": {"300 K": [0.0083, 0.083, 0.83, 8.2], "600 K": [0.0079, 0.079, 0.79, 7.8], "900 K": [0.0076, 0.076, 0.76, 7.5]}, "c": {"300 K": [0.021, 0.21, 2.1, 20], "600 K": [0.018, 0.18, 1.8, 18], "900 K": [0.016, 0.16, 1.6, 16]}}, "fermi_level_above_the_conduction_band_bottom_eV": {"300 K": [-0.16, -0.1, -0.04, 0.04], "600 K": [-0.38, -0.26, -0.14, -0.01], "900 K": [-0.61, -0.43, -0.25, -0.06]}, "conductivity_mass_in_electron_masses": {"300 K": [2.4, 2.4, 2.4, 2.5], "600 K": [2.7, 2.8, 2.8, 2.8], "900 K": [3.1, 3.1, 3.1, 3.1]}, "seebeck_mass_in_electron_masses": {"300 K": [7.1, 7.1, 7.1, 7.0], "600 K": [6.3, 6.3, 6.3, 6.1], "900 K": [5.6, 5.6, 5.5, 5.4]}, "highest_power_factor_over_relaxation_time_1e10_W_per_m_K2_s": {"300 K": 30, "600 K": 52, "900 K": 62}, "doping_at_that_power_factor_per_cm3": {"300 K": 1e+21, "600 K": 1e+21, "900 K": 1e+21}, "seebeck_coefficient_at_that_power_factor_microvolt_per_K": {"300 K": -165, "600 K": -229, "900 K": -262}, "gap_of_these_bands_eV": 4.38}, "ground_state": {"method": "r²SCAN", "program": "dft", "energy_above_hull_meV_per_atom": 17, "magnetic_order": "none"}, "notes_on_the_results": {"notes": ["The bands have a gap of 4.38 eV, against a gap of 4.40 eV without spin–orbit coupling.", "Within 0.3 eV of their bottom, the conduction bands have minima at a point near k = (0.26, 0.42, 0.38) (4 valleys, with one spin), at the zone-boundary point k = (0, 0.5, 0) (one valley, 0.02 eV higher), at a point near k = (0.26, 0.47, 0.39) (4 valleys, with one spin, 0.03 eV higher), at a point near k = (0, 0.32, 0.5) (one valley, with one spin, 0.09 eV higher) and further off at other points. Here k is in the reciprocal axes of the conventional cell. Valleys with a barrier of under 15 meV between them count as one. Where the coupling parts the spins, a valley that is named for a point may lie beside it.", "The highest power factor is sought among the dopings of 10¹⁷ to 10²¹ per cm³ that give the coefficient the carriers' own sign, and leave the Fermi level within 0.5 eV of the gap. At 300, 600 and 900 K it is still rising at one of those limits.", "The remaining notes are on the crystal's structure and ground state.", "The crystal lies 17 meV per atom above another structure of this formula, a measured one (COD 2300296) in space group P2_1/c."]}, "run_times": {"this_property": ["r²SCAN+SOC single point with band energies, 3 runs (12 atoms, 72 k-points): from 26 s (bands at 63 k-points) to 2.5 min (bands at 260 k-points) on 16 vCPUs, summing to 4.2 min.", "BoltzTraP2, band interpolation and Boltzmann transport (12 atoms, 26 bands, 431 irreducible k-points): 18 s on 4 vCPUs (Intel Xeon).", "BoltzTraP2, band interpolation and search for valleys (12 atoms, 26 bands, 431 irreducible k-points): 5 s on 4 vCPUs (Intel Xeon).", "Together these used 68 vCPU-minutes."]}}